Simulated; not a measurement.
{"formula": "Mg5Ag6Au", "space_group": "Immm", "property": "a calculation that gave no result", "of": {"calculation": "a search for hops corrected by DFT", "settings": {"ion": "Ag", "by": "interstitial", "directions": 1}}, "method": {"name": "a search for hops corrected by DFT, for the crystal as relaxed in r²SCAN", "program": "UPET 0.3.1, and the DFT code"}, "structure": {"cell": {"a": 4.517, "b": 6.96, "c": 13.526}, "sites": [["Mg", "2a", 0, 0, 0], ["Mg", "4i", 0, 0, 0.3425], ["Mg", "4j", 0.5, 0, 0.1709], ["Ag", "4h", 0, 0.2642, 0.5], ["Ag", "8l", 0, 0.2434, 0.168], ["Au", "2d", 0.5, 0, 0.5]], "relaxed_in": "r²SCAN", "starting_structure": "a calculated one from the Alexandria database"}, "ground_state": {"method": "r²SCAN", "program": "dft", "energy_above_hull_meV_per_atom": 56, "magnetic_order": "none"}, "notes_on_the_results": {"notes": ["No barrier is given for interstitial Ag, since one candidate hop's saddle wasn't reached or wasn't sought, and the learned potential's rough energy halfway along it, 0.19 eV in this supercell, leaves open that this hop gives a lower path, once 0.22 eV is allowed for that energy's error. The search ran in the learned potential PET-MAD, in a supercell of 96 atoms that repeats every 11.4 Å, with the crystal's lattice held. The interstitial is neutral, since the crystal is a metal. In PET-MAD the perfect supercell is slightly unstable: relaxed from small random shifts, its atoms end up to 0.24 Å from their sites, and its energy falls by 0.3 meV per atom, or 0.03 eV in all. The hops are those of the distorted supercell, with one of each kind standing for the rest. As the potential relaxes it in this supercell, without DFT, the interstitial can rest in several forms. Form A is at (0.01, 0.01, 0.31), with 3 Mg at 2.59 to 2.99 Å and 8 Ag at 2.79 to 3.19 Å (2 atoms of Au and Mg have moved up to 2.2 Å). Form B, which is 0.09 eV higher, is at (0.00, 0.50, 0.09), with 1 Au at 2.53 Å, 3 Ag at 2.61 to 3.03 Å and 2 Mg at 2.65 Å (1 atom of Au has moved 1.3 Å). Form C, which is 0.13 eV higher, is a pair of Ag atoms 2.67 Å apart that share one Ag2 site (1 atom of Mg has moved 1.1 Å). Form D, which is 0.14 eV higher, is at (0.50, 0.44, 0.25), with 3 Mg at 2.42 to 2.65 Å and 4 Ag at 2.59 to 2.95 Å (1 atom of Mg has moved 1.1 Å). In r²SCAN, form A is the lowest, and form C is 0.08 eV higher, form D is 0.09 eV higher and form B is 0.11 eV higher. Energies are counted from the interstitial's lowest form, and the potential's values, in the same supercell, are in brackets. Those values, all of the potential's other figures below and the lengths of the hops come from structures that the potential relaxed and DFT didn't. The interstitial's hops calculated in r²SCAN are one from form C to form B, in which 2 atoms move together, by 1.68 and 1.12 Å, with its saddle at 0.13 eV (0.17); one from form C to form D, in which 2 atoms move together, by 1.00 and 0.90 Å, at 0.14 eV (0.20); one from form C to form D, of 1.00 Å, at 0.14 eV (0.20). The potential's own energies, on structures that it relaxed and DFT didn't, give 0.20 eV in this supercell. Taken as they stand, DFT's give a path along b at 0.14 eV. That figure is at best an upper limit, and doesn't count as a value. The potential's own figures are also in doubt, since the interstitial's forms shift against each other by 0.35 eV between supercells of 96 and 288 atoms. Within one search, any second potential only recalculates the energies, with no atom moved, and its figures aren't given here."]}, "run_times": {"this_calculation": ["The learned potential PET-MAD, relaxations and nudged elastic bands for an interstitial's hops, then single points of the smaller cell in PET-OMat (97 atoms, at least 7 paths, minima and saddles relaxed again with 289 atoms): 51 min on 16 vCPUs (AMD EPYC).", "The learned potential PET-MAD, finite-difference Hessian to precondition DFT's steps, 7 runs (97 atoms): 1.9 to 2.1 min each on 4 vCPUs (AMD EPYC), summing to 14 min.", "r²SCAN single point, 14 runs (97 atoms, 36 k-points): 2.1 to 7.9 min each on 16 vCPUs, summing to 62 min.", "Together these used 31 vCPU-hours."]}}